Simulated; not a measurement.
{"formula": "KMnIrO6", "space_group": "P312", "property": "magnetic ordering temperature, exchange couplings and magnons", "method": {"name": "r²SCAN linear response, with a classical Monte Carlo", "program": "The DFT code and UppASD 6.0.2"}, "notes": ["These values belong to the calculated collinear order, which may well not be the real one, and another order would have others.", "The spins are turned slightly, with all the electrons free to relax, and the energy is mapped on E = −Σ J e·e over pairs of unit vectors, so a positive J favours parallel spins.", "The Curie–Weiss temperature is much rougher than an ordering temperature, and can have the wrong sign where couplings compete.", "A coupling's neighbours are the number of such pairs that an atom of its first site has, on average.", "The values leave out spin–orbit coupling.", "The remaining notes are on the crystal's structure and ground state.", "Without a U, r²SCAN can turn an insulating oxide or halide with moments into a metal.", "The magnetic orders were compared without spin–orbit coupling, which is strong on Ir, and can change which is lowest.", "r²SCAN can give a metal moments that are too large, or that the real one lacks, and can choose the wrong order."], "caution": "Some of these results are doubtful; see the notes after them.", "values": {"neel_temperature_K": 173, "mean_field_temperature_K": 322, "curie_weiss_temperature_K": 316, "model_keeps_the_order": true, "magnon_bandwidth_meV": 118, "fastest_magnon_speed_km_per_s": 3.9, "slowest_magnon_speed_km_per_s": 0.65, "mean_spins_by_hirshfeld_partitioning_μB": {"Mn": 2.47}, "chief_couplings": [{"pair": "Mn–Mn", "distance_Å": 5.05, "neighbours": 6, "spins": "parallel", "J_meV": 15.0}, {"pair": "Mn–Mn", "distance_Å": 7.79, "neighbours": 6, "spins": "opposed", "J_meV": -0.07}, {"pair": "Mn–Mn", "distance_Å": 7.79, "neighbours": 6, "spins": "opposed", "J_meV": -0.04}, {"pair": "Mn–Mn", "distance_Å": 8.75, "neighbours": 6, "spins": "parallel", "J_meV": -2.6}, {"pair": "Mn–Mn", "distance_Å": 10.11, "neighbours": 6, "spins": "parallel", "J_meV": 1.2}]}, "structure": {"cell": {"a": 5.054, "c": 5.931}, "sites": [["K", "1a", 0, 0, 0], ["Mn", "1d", "1/3", "2/3", 0.5], ["Ir", "1f", "2/3", "1/3", 0.5], ["O", "6l", 0.0035, 0.3881, 0.6758]], "relaxed_in": "r²SCAN", "starting_structure": "a calculated one from the Alexandria database"}, "ground_state": {"method": "r²SCAN", "program": "dft", "energy_above_hull_meV_per_atom": 75, "magnetic_order": "antiferromagnetic", "kind_of_order_is_decided_in_this_method": false}, "notes_on_the_results": {"notes": ["An oxide or a halide without a gap is often a false metal, whose couplings can be far from the real crystal's.", "In this calculation it is a metal. The moment on Ir (0.86 μB) counts as induced, and not as a spin. Induced moments are by Hirshfeld's partitioning. The spins of Mn are given the atoms' own moments, by Hirshfeld's partitioning, since the DFT code's figure for the moment that turns with each is much smaller, or of the other sign. The magnons depend on that choice, and are rough.", "All of one atom's couplings add up to: Mn +83.4 meV. In such a sum each counts as positive where it favours this order. The model fades them out between 12 and 24 Å, and each sum is of the faded ones, though the chief couplings are given whole. In the model, parallel spins lie 0.87 meV per spin above this order, with the structure held.", "In the model this order is stable against every small turn, so no spiral, canting or other order lies lower.", "The magnons are from linear spin-wave theory without anisotropy. The higher magnons would be broadened by the electrons' spin flips.", "The response is on a k-mesh of 500 points, with a smearing of 0.1 eV.", "A metal's distant couplings converge slowly. In our test on 142 metals of up to 16 atoms, by the force theorem, a k-mesh 1.5 times as fine, with the couplings faded out by 36 Å, changed the mean-field temperature by a median 1%. It changed those stiffnesses and magnon speeds that we would give as values by a median 3%, and one in ten by over 14%, and it reversed the order's stability against small turns in 9 of the metals.", "The remaining notes are on the crystal's structure and ground state.", "The gap with spin–orbit coupling isn't given, since it didn't pass our checks.", "The magnetic order is undecided, since the lowest states are too close to rank with confidence."]}, "run_times": {"this_property": ["r²SCAN single point (18 atoms, 75 k-points, spin-polarised, light settings): 20 s on 4 vCPUs (Intel Xeon).", "r²SCAN single point with exchange couplings (18 atoms, 500 k-points, spin-polarised): 8.9 min on 16 vCPUs (Intel Xeon).", "UppASD, classical Heisenberg Monte Carlo temperature scan with the model's ground state and spin waves (2 spins and 452 couplings per cell, supercells of some thousands of spins): 4.9 min on 2 vCPUs (AMD EPYC).", "Together these used 2.6 vCPU-hours."]}}